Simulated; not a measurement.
{"formula": "Na3Ag(CO3)2", "space_group": "C2/m", "property": "orbital make-up of the electronic states", "method": {"name": "r²SCAN, with Löwdin's projections of the states", "program": "our DFT code", "known_error": "In our tests on 61 crystals, our DFT code and VASP agreed within 0.05 eV on a centre and 1 point on a share nine times in ten, but another choice of orbitals often changes a share by 10 to 60% of itself, and typically moves a centre by 0.1 eV, or by 0.3 for an early metal's d and 0.7 for a metal's p."}, "notes": ["Our DFT code projects the states on free atoms' orbitals, made orthogonal by Löwdin's method, and our own script averages over energy, so counts and shares are approximate.", "A shell's centre is the mean energy of the middle 80% of its filled states, over all its element's atoms, and its marks are the means around their 10% and 90% points. Its count includes its share of the bonds, so a formally empty shell has one too.", "What a shell has below the lowest energy that is counted, as in the 2s bands of N, O and F, is left out, so its count can be short.", "Energies are from the valence-band top, and states are counted down to −12 eV. A shell may have gaps between its marks, so its centre is a mean and needn't be a level. Weight in a distant band can pull a mark far out, and the centre too.", "The shares of the highest filled and the lowest empty state are means over any states that are degenerate with them. Those within 0.3 eV can differ, since a flatter band nearby can outweigh that state.", "The remaining notes are on the crystal's structure and ground state.", "r²SCAN puts Cu's and Ag's filled d levels too high, so such a compound's gap is typically 0.8 to 1.5 eV too narrow, and can close."], "caution": "Some of these results are doubtful; see the notes after them.", "structure": {"cell": {"a": 9.034, "b": 5.29, "c": 6.153, "beta": 106.85}, "sites": [["Na", "2a", 0, 0, 0], ["Na", "4i", 0.3307, 0, 0.7555], ["Ag", "2c", 0, 0, 0.5], ["C", "4i", 0.3463, 0, 0.2399], ["O", "4i", 0.2319, 0, 0.3236], ["O", "8j", 0.0951, 0.2906, 0.8053]], "relaxed_in": "r²SCAN", "starting_structure": "a calculated one, made by putting other elements into a structure from the Materials Project or the Crystallography Open Database and relaxing it with the learned potential PET-OMat"}, "values": {"filled_shells": {"Ag 4d": {"electrons_per_atom": 9.9, "centre_eV": -2.16, "lower_mark_eV": -3.7, "upper_mark_eV": -0.9}, "C 2p": {"electrons_per_atom": 1.4, "centre_eV": -7.01, "lower_mark_eV": -7.5, "upper_mark_eV": -6.2}, "O 2p": {"electrons_per_atom": 4.9, "centre_eV": -4.1, "lower_mark_eV": -7.9, "upper_mark_eV": -1.3}}, "shares_within_0.3_eV_of_the_valence_band_top_percent": {"O 2p": 51, "Ag 4d": 47, "the rest": 2}, "shares_within_0.3_eV_of_the_conduction_band_bottom_percent": {"O 2p": 4, "C 2p": 3, "Ag 4d": 1, "the rest": 93}, "shares_of_the_highest_filled_state_percent": {"O 2p": 55, "Ag 4d": 44, "the rest": 1}, "shares_of_the_lowest_empty_state_percent": {"O 2p": 2, "C 2p": 1, "Ag 4d": 1, "the rest": 96}}, "ground_state": {"method": "r²SCAN", "program": "our DFT code", "energy_above_hull_meV_per_atom": 49, "magnetic_order": "none"}, "notes_on_the_results": {"notes": ["The rest of the states lies in shells that aren't named, such as most elements' outer s, or in no orbital, as between the atoms. At the conduction-band bottom it is so large that the named shells are a poor description. Most metals' empty p shells aren't projected on, so their neighbours' counts and shares take in part of that weight."]}, "run_times": {"this_property": ["Our DFT code, r²SCAN single point with density of states (12 atoms, 180 k-points, 1,440-point k-mesh for the density of states): 24 s on 16 vCPUs (Intel Xeon)."]}}